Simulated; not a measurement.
{"formula": "Sr2Ge2S5", "space_group": "P2_1/c", "property": "refractive index and optical absorption", "method": {"name": "r²SCAN by independent particles, moved to HSE06's gap, without excitons, local fields, phonons or spin–orbit coupling", "program": "dft", "known_error": "In our tests on 54 crystals with direct gaps over 1.2 eV, it missed the refractive index measured below the gap by 3% on average, while Abbe numbers were about a quarter too high, and absorption near the edge was often only half the measured."}, "notes": ["The onsets share the error of HSE06's gap. In our tests on 150 semiconductors to which it gave 1 to 4 eV, HSE06 missed the measured gap by 0.3 eV on average, and was up to about 1 eV too narrow in ionic ones.", "Coordinates of k are in the reciprocal axes of the conventional cell.", "The remaining notes are on the crystal's structure and ground state.", "The gap in r²SCAN is typically 20 to 30% too narrow, by our tests."], "structure": {"cell": {"a": 8.154, "b": 11.908, "c": 11.674, "beta": 130.03}, "sites": [["Sr", "4e", 0.0016, 0.1642, 0.4575], ["Sr", "4e", 0.4781, 0.6974, 0.5269], ["Ge", "4e", 0.1528, 0.0521, 0.16], ["Ge", "4e", 0.4812, 0.018, 0.6884], ["S", "4e", 0.0541, 0.2018, 0.2112], ["S", "4e", 0.0903, 0.0882, 0.9401], ["S", "4e", 0.2554, 0.5557, 0.9655], ["S", "4e", 0.3328, 0.512, 0.2916], ["S", "4e", 0.4907, 0.7054, 0.7985]], "relaxed_in": "r²SCAN", "starting_structure": "a guess, made by putting other elements into another crystal's structure, and relaxing or resizing it with learned potentials"}, "values": {"refractive_index_at_long_wavelengths": 2.35, "electronic_permittivity": 5.51, "refractive_index_at_589_nm": 2.47, "refractive_index_at_589_nm_by_polarisation": {"at 8° from c": 2.45, "along b": 2.48, "nearly perpendicular to the bc plane": 2.49}, "birefringence_at_long_wavelengths": 0.024, "birefringence_at_589_nm": 0.038, "abbe_number": 13, "onset_of_direct_absorption_at_1_per_μm_eV": 3.24, "onset_above_band_gap_eV": 0.11, "onset_of_direct_absorption_at_10_per_μm_eV": 3.55, "direct_absorption_at_589_nm_per_μm": 0, "efficiency_of_an_ideal_solar_cell_0.5_μm_thick_by_direct_absorption_percent": 2.6}, "ground_state": {"method": "r²SCAN", "program": "dft", "energy_above_hull_meV_per_atom": 0, "magnetic_order": "none"}, "notes_on_the_results": {"notes": ["Every transition is moved up by 0.65 eV, which makes the least direct gap 3.14 eV, as in HSE06. That is also its band gap, to within 0.02 eV.", "The transition across r²SCAN's least direct gap, at the zone-boundary point k = (0.5, 0, 0), is forbidden or nearly so: its Kane energy 2|p|²/m is under 0.01 eV. The first transition at that point whose mean Kane energy is 1 eV or more lies 0.11 eV higher.", "Some polarisation reaches 1 per μm at 3.21 eV, and at 3.42 eV all of them do, a spread of 0.21 eV. The first polarisation lies perpendicular to the bc plane and the last at 5° from c, 83° apart.", "Up to 10 eV, the mean ε₂, smoothed by 0.1 eV, has peaks of 3.9 at 4.1 eV and 8.7 at 6.8 eV.", "Sunlight (AM1.5G) offers 1.3 mA/cm² above the band gap of 3.12 eV, of which a film 500 nm thick on a mirror, with no reflection at its front, absorbs 1.0. With only the radiative loss of a perfect absorber with that gap, a film's efficiency would be 2.6%."]}, "run_times": {"this_property": ["HSE06 single point with band energies (36 atoms, 8 k-points, bands at 7 k-points): 48 s on 32 vCPUs (AMD EPYC).", "r²SCAN single point with independent-particle optics (36 atoms, 24 k-points, 355 bands, k·p interpolation between the k-points): 96 s on 16 vCPUs (AMD EPYC).", "r²SCAN single point with independent-particle optics (36 atoms, 24 k-points, 1 k-point for the optics, 101 empty bands): 34 s on 16 vCPUs (AMD EPYC).", "Together these used 60 vCPU-minutes."]}}